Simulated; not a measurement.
{"formula": "Ru2Si", "space_group": "Fd-3m", "property": "relaxed structure and formation energy", "method": {"name": "r²SCAN", "program": "dft", "known_error": "On alloys and other crystals with few anions or none in our tests, it missed measured formation enthalpies by 0.05 eV per atom and volumes by 1.5% on average. Its competing phases and elements may have used any of our builds. Put on one zero, their energies agreed within 0.13 meV per atom in nine of ten, but about one magnetic run in fifty ended in another state."}, "notes": ["A learned potential took the relaxation's first steps, and DFT finished it. No distortion of lower symmetry was looked for, except any that an order of spins or orbitals brings, so the crystal may be unstable against one.", "The hull is built from a list of measured and predicted phases of these elements, in the same method. Most of those were relaxed by a learned potential and then loosely by DFT, which in a few left the potential's cell as it was.", "In our tests the cohesive energies of 22 transition metals missed by 0.4 eV per atom on average, and a compound carries its elements' errors in proportion.", "The states at the Fermi level are averaged over about 0.1 eV.", "A label such as Ru1 counts that element's sites, in the structure's order.", "The formation energy is relative to hcp Ru and diamond Si."], "values": {"formation_energy_eV_per_atom": -0.358, "energy_above_hull_meV_per_atom": 82, "cohesive_energy_eV_per_atom": 6.11, "band_gap_eV": 0.0, "states_at_fermi_level_per_eV_per_atom": 0.61, "unenhanced_sommerfeld_coefficient_mJ_per_K2_per_mol_of_atoms": 1.44, "density_g_per_cm3": 9.74, "volume_Å3_per_atom": 13.09, "magnetic_order": "none", "dimensions_of_bonding": 3, "is_polar": false, "nearest_neighbours_Å": {"Ru–Si": 2.38}, "neighbours": {"Ru1": "6 Si at 2.42 Å and 6 Ru at 2.81 Å [icosahedron]", "Ru2": "4 Si (2 at 2.38 and 2 at 2.79 Å, the nearest two 165° apart) and 10 Ru (4 at 2.80, 2 at 2.81 and 4 at 2.88 Å)", "Si": "9 Ru (3 at 2.38, 3 at 2.42 and 3 at 2.79 Å)"}, "shortest_distances_of_other_pairs_Å": {"Si–Si": 2.91}, "lowest_mixture_of_other_formulas": [{"formula": "RuSi", "space_group": "P2_13", "share_of_atoms": 0.667, "formation_energy_eV_per_atom": -0.66, "structure_is_from": "the Materials Project"}, {"formula": "Ru", "share_of_atoms": 0.333}], "energy_above_that_mixture_meV_per_atom": 82}, "measured": ["Measured on Ru2Si (Pnma): density 9.749 g/cm³ (X-ray).", "Measured on Ru2Si (orthorhombic, Pnma): density 9.75 g/cm³."], "structure": {"origin_choice": 2, "cell": {"a": 10.79}, "sites": [["Ru", "16c", 0, 0, 0], ["Ru", "48f", 0.4414, 0.125, 0.125], ["Si", "32e", 0.2202, 0.2202, 0.2202]], "relaxed_in": "r²SCAN", "before_relaxation": {"source": "a calculated one from the Alexandria database", "space_group": "Fd-3m", "origin_choice": 2, "cell": {"a": 10.878}, "sites": [["Ru", "16c", 0, 0, 0], ["Ru", "48f", 0.4419, 0.125, 0.125], ["Si", "32e", 0.22, 0.22, 0.22]]}}, "notes_on_the_results": {"notes": ["Another structure of this formula, one from the Materials Project in space group Pnma, lies 42 meV per atom below the crystal. That structure has a formation energy of −0.400 eV per atom and 13.0 Å³ per atom, and is listed with 12 atoms in its primitive cell. On its own mesh of k-points, that structure's gap is zero in r²SCAN. The Materials Project or the COD lists a sample in that space group.", "No lower state came from starting with parallel or opposed spins."]}, "run_times": {"relaxation_and_ground_state": ["The learned potential PET-MAD, first guess at the structure, which DFT may not use (24 atoms): 8 s on 4 vCPUs (Intel Xeon).", "r²SCAN single point, 8 runs (24 atoms): from 15 s (5×5×5 k-mesh, light settings) to 68 s (5×5×5 k-mesh, spin-polarised, light settings) on 4 vCPUs (Intel Xeon), summing to 4.2 min.", "r²SCAN single point, 5 runs (spin-polarised, light settings): from 13 s (24 atoms, 5×5×5 k-mesh) to 41 s (48 atoms, 64 k-points) on 16 vCPUs (Intel Xeon), summing to 1.9 min.", "r²SCAN relaxation (24 atoms, 5×5×5 k-mesh, 5 steps): 14 s on 16 vCPUs (Intel Xeon).", "r²SCAN single point with band energies (24 atoms, 5×5×5 k-mesh, bands at 47 k-points): 14 s on 16 vCPUs (Intel Xeon).", "Together these used 56 vCPU-minutes."]}}